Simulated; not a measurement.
{"formula": "In3SeF7", "space_group": "P3m1", "property": "one free layer's structure and bands, and the energy to peel it off the crystal", "method": {"name": "r²SCAN+rVV10, with HSE06 for the gap that is marked so", "program": "dft", "known_error": "In our tests its exfoliation energies lay within the wide scatter of measurements for three crystals and 35% under the one measurement for a fourth, the gaps of 11 monolayers were on average a fifth narrower than tunnelling spectra give on a substrate (which itself narrows them), and the ionisation energies of three dichalcogenides were within 0.15 eV of the usual values on a substrate, so that with the narrow gaps their affinities came out 0.4 to 0.6 eV too large, while wide-gap BN's ionisation energy was 1.5 eV too small. Those tests were all without HSE06."}, "notes": ["The layer is polar, so its ionisation energies and affinities are for its lower face and then its upper one, by the heights in its structure.", "The layer's values leave out spin–orbit coupling.", "The shortest contact between the crystal's layers is Se–F.", "The layer was relaxed with about 14 Å of vacuum between its images, keeping its symmetry, and wasn't tested for distortions or unstable vibrations. Its cell is converged to about 0.3% by its stress, with any steps made between relaxations in fixed cells.", "The space group and the ground state are the bulk crystal's, as are the sizes of the errors in the later notes, though their warnings about the method hold for the layer too.", "The remaining notes are on the crystal's structure and ground state.", "The gap of a halide in r²SCAN+rVV10 is typically 25 to 35% too narrow, by our tests."], "caution": "Some of these results are doubtful; see the notes after them.", "structure": {"free_layer": {"layer_group_in_its_standard_setting": "p3m1", "cell": {"a": 6.814, "b": 6.814, "gamma": 120.0}, "columns": ["element", "x", "y", "height_Å"], "atoms": [["In", 0.1711, 0.3422, -0.327], ["In", 0.1711, 0.8289, -0.327], ["In", 0.6578, 0.8289, -0.327], ["Se", 0.3333, 0.6667, 1.44], ["F", 0.0488, 0.5244, -1.44], ["F", 0.4756, 0.5244, -1.44], ["F", 0.4756, 0.9512, -1.44], ["F", 0.0, 0.0, -1.386], ["F", 0.2993, 0.1496, 0.516], ["F", 0.8503, 0.1496, 0.516], ["F", 0.8503, 0.7007, 0.516]], "relaxed_in": "r²SCAN+rVV10"}, "bulk_crystal": {"cell": {"a": 6.814, "c": 5.673}, "sites": [["In", "3d", 0.1623, 0.8377, 0], ["Se", "1a", 0, 0, 0.3099], ["F", "1b", "1/3", "2/3", 0.8115], ["F", "3d", 0.4823, 0.5177, 0.1498], ["F", "3d", 0.8566, 0.1434, 0.8036]], "relaxed_in": "r²SCAN+rVV10", "starting_structure": "a calculated one from the Alexandria database"}}, "values": {"exfoliation_energy_meV_per_Å2": 5.8, "exfoliation_energy_meV_per_atom": 21, "exfoliation_energy_from_a_better_stacking_meV_per_Å2": 10.3, "layer_band_gap_eV": 3.58, "layer_gap_is_direct": true, "layer_valence_top_at": "Γ", "layer_conduction_bottom_at": "Γ", "layer_band_gap_hse06_eV": 4.31, "layer_ionisation_energy_eV": [8.03, 7.84], "layer_electron_affinity_eV": [4.46, 4.27], "layer_step_in_vacuum_level_eV": 0.19, "layer_magnetic_order": "none", "layer_thickness_between_outermost_nuclei_Å": 2.88, "layer_strain_when_freed_percent": 0.0, "layer_spacing_in_the_crystal_Å": 5.67, "shortest_contact_between_layers_Å": 3.27}, "ground_state": {"method": "r²SCAN+rVV10", "program": "dft", "energy_above_hull_meV_per_atom": 141, "magnetic_order": "none"}, "notes_on_the_results": {"notes": ["By an estimate from runs of rigid layers, the crystal would gain 4.5 meV/Å² by sliding its layers to another stacking.", "Where the edges lie is less sure than the gap, since other valleys may come close.", "In HSE06, by the DFT code, at the same positions and without spin–orbit coupling or a dipole correction, the layer's gap is 4.31 eV, direct or nearly so. The crystal's gap in HSE06 is 3.88 eV."]}, "run_times": {"this_property": ["r²SCAN+rVV10 single point, 8 runs (11 atoms): from 10 s to 24 s (both of those: 80 k-points) on 4 vCPUs (AMD EPYC), summing to 1.9 min.", "r²SCAN+rVV10 relaxation in a fixed cell, 2 runs (11 atoms, 16 k-points, cell with vacuum, 5 steps): 24 to 25 s each on 4 vCPUs (AMD EPYC).", "r²SCAN+rVV10 single point with band energies, 2 runs (11 atoms, 16 k-points, cell with vacuum): 18 s (bands at 6 k-points) and 20 s (bands at 14 k-points) on 4 vCPUs (AMD EPYC).", "HSE06 single point with band energies, 2 runs (11 atoms, bands at 1 k-point): 13 s (9 k-points, cell with vacuum) and 15 s (36 k-points) on 16 vCPUs (AMD EPYC).", "Together these used 21 vCPU-minutes."]}}